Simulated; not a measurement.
{"reaction": "[Au(SO₄)(H₂O)]⁻ ⇌ [Au(SO₄)(OH)]²⁻ + H⁺", "what": "Loss of a proton from Au(I) with 1 × sulfate, at a net charge of −1", "ligand": {"name": "sulfate", "as_a_neutral_molecule": "H₂SO₄", "SMILES_without_its_movable_protons,_and_with_its_donors_numbered": "[O-:1]S([O-:2])(=[O:3])=[O:4]"}, "about": "An equilibrium in water at 25 °C and infinite dilution, of the sort that decides what wet etches, cleans and polishes dissolve and keep in solution. A complex here has one central atom, and is given in its lowest form found, with whatever number of bound waters that has. Ions and ligands are crossed to fill series, so many of these species would really precipitate, polymerise or react further, or form too slowly to be seen, and none of that is considered.", "series": ["Loss of a proton from M(I) with 1 × sulfate, at a net charge of −1", "Loss of a proton from Au(I) with 1 × L, at a net charge of −1", "Loss of a proton from Au(I) with n × sulfate, at a net charge of +1 − 2n", "Loss of a proton from Au(I) with 1 × sulfate, at a net charge of q"], "method": {"solvent": "There are two models of the water, both inside a continuum. The fuller one gives each solute 12 explicit outer waters, beyond any that are bound to its centre. The other has no outer waters. The continuum has no hydrogen bonds, and hydrates small or highly charged ions too weakly, so without outer waters a reaction that neutralises charge is often too favourable by many powers of ten.", "structures": "The learned potential OrbMol-v2, with a cheap continuum and corrections from DFT, searched the number of bound waters, the donors, the protons' places, the shape and the conformation. The lowest forms were then relaxed in B3LYP-D4 by PySCF, in C-PCM water with SMD's radii, with def2-SVP on H to F, def2-TZVP on heavier atoms (less the main groups' f functions), and diffuse functions on N, chalcogens and halogens. They were ranked by their free energy in ωB97M-V, the main method, less 8 kJ/mol for each bound water, which is our estimate of its gain from outer waters. The lowest was given outer waters, as were any close second and any likely form with one or two more bound waters, which may last only among outer ones. The lowest of those was then taken, by that method and the potential's vibrations, or by DFT's own where those were in doubt. It's used in every method. The model with no outer waters uses the form from which that cluster was begun, which needn't be its own lowest. Except under its clusters, a species is described below as it is with no outer waters.", "outer_waters": "The learned potential searched about 250 arrangements of the outer waters on that form, and B3LYP-D4 relaxed the whole of the likeliest cluster in which the solute keeps its protons and ligands. Its vibrations are from one-sided differences of DFT's forces, less the potential's estimate of their anharmonic error. A solute X has the chemical potential of X(H₂O)₁₂, less that of (H₂O)₁₂ at a twelfth of the liquid's concentration. One minimum so stands for the liquid's many arrangements. Bound waters may come off as it relaxes, which leaves more than 12 outer ones, and those further ones are subtracted at water's own chemical potential. The solute's conformation isn't searched again among the waters, so it may keep an inner hydrogen bond that they would really open. A free ligand, or an ion with only water's ligands, usually has the mean of two or three independent searches. Any CCSD(T) value with outer waters is ωB97M-V's, plus what CCSD(T) changes in the reaction without them, in which each proton is for this counted as H₃O⁺ less H₂O. There is none if a species has another form among the waters.", "free_energies": "All methods share the terms for nuclear motion: a rigid rotor with B3LYP-D4's unscaled harmonic vibrations, from differences of its forces, with Grimme's free-rotor entropy for modes under about 100 cm⁻¹. Small imaginary wavenumbers, which waters' nearly free turns often give, count as real. The terms include the spin's multiplicity and the symmetry number, which for a complex and its clusters is that of its donors on the nearest ideal polyhedron, halved if it's chiral and its ligand isn't. A linear complex has the whole molecule's, if that is larger. Other forms, conformers and orbital degeneracy aren't counted. Solutes are at 1 mol/L, and water is the pure liquid.", "energies": "Final energies are single points by PySCF, in the def2-TZVPD basis with density fitting, in SMD's continuum of water at 25 °C, with SMD18's radii for Br and I and at least 2 Å for each metal. Elements past Kr have def2's scalar-relativistic core potentials, and there is no other relativity, no spin–orbit coupling and no counterpoise correction. The second continuum is C-PCM, with 1.2 times the van der Waals radii (1.32 Å for H, and at least 2.4 Å for metals) and no surface tensions. The values in a vacuum are on the same structures. There most ions with two or more negative charges don't bind their last electrons, which only the basis holds in. CCSD(T) is a composite estimate of its basis limit in a vacuum, with ωB97M-V's solvation energy added: Hartree–Fock in quadruple zeta, MP2's correlation extrapolated from triple and quadruple zeta (both by PySCF), and Psi4's DLPNO-CCSD(T) less its local MP2 in triple zeta, with its normal cut-offs, but for a tight one on pairs and looser ones on triples. The bases are jun-cc-pV(n+d)Z for H, B to F and Al to Cl, cc-pwCVnZ for the d block, and aug-cc-pwCVnZ less its highest diffuse shell for the heavier p block, with core potentials from Cu on. The d block's outer cores and the heavier p block's d shells are correlated, and other cores are frozen. On 14 small reactions of ours, the local approximation was 0.014 eV (0.6% of their mean size) from canonical CCSD(T) on average, and at most 0.04 eV (3%), and bound every complex a little too weakly.", "water": "With outer waters, a water molecule's chemical potential is the step from (H₂O)₁₂ to (H₂O)₁₃, by the means of about 16 searches of each. Without them, it's that of one molecule in the continuum, at 55.34 mol/L.", "protons": "With outer waters, the proton's chemical potential is calculated, as the step from (H₂O)₁₂ to H⁺(H₂O)₁₂. Without them it isn't calculated: its hydration free energy is −1112.5 kJ/mol, which Tissandier and colleagues derived from measurements (as given by Kelly, Cramer and Truhlar, J. Phys. Chem. B 111, 408).", "properties": "Charges, spins and Wiberg's bond orders are of ωB97M-V's orbitals in SMD, in intrinsic atomic orbitals that are built on the free atoms' Hartree–Fock orbitals. The frontier levels are that calculation's too, where the lowest empty one is often a diffuse state, and the dipole is about the centre of mass.", "tests": "Of 464 species that were searched again with twice the starts, 13 came out over 14 kJ/mol lower with outer waters, which is 2.5 powers of ten in a constant, and 13 as much higher. The largest fall was 25 kJ/mol. Of 925 searches of outer waters on ions that had several, 1 ended over 25 kJ/mol above their middle one, or the lower of two. Such a stray is left out, but wouldn't be noticed in a complex with a ligand, which nearly always has only one. In 189 reactions with no outer waters, ωB97M-V/def2-QZVPPD was 2.9 kJ/mol from the main method on average (4.2% of their free energies' mean size). In 189 reactions with no outer waters, ωB97M-V by Psi4 was 0.9 kJ/mol from the main method on average (1.3% of their free energies' mean size).", "runs": "The runs below include those on rival forms, whose warnings needn't apply to the forms that are used."}, "results": [{"model": "with 12 outer waters", "equation": "[Au(SO₄)(H₂O)]⁻ ⇌ [Au(SO₄)(OH)]²⁻ + H⁺", "known_error": "Against 183 pKa values of complexes and oxoacids that were measured, or follow from measured constants, ωB97M-V's values with 12 outer waters were 1.6 powers of ten off on average (26% of their mean size), with a mean error of −0.3. The other methods' average misses were: PBE0-D3(BJ) 2.2, r²SCAN-D4 2.6, CCSD(T) 2.1 (on 81). Between like-charged cases that differ only in the ion or the ligand, the 1548 changes were off by 55% of their measured mean size, and 90% of the 1221 of a power of ten or more had the right sign. Within one oxidation state, the 563 changes were off by 80% of their measured mean size, and 85% of the 362 of a power of ten or more had the right sign. The check of ωB97M-V, whose marks were 2 powers of ten, 50% and 85%, was missed. For the 29 with this case's charges, the mean error was +0.0, with a standard deviation of 1.6. Too few have this ion or this ligand to give an error for those.", "scatter": "Independent searches of one solute's outer waters scatter by about 6 kJ/mol, which here is a standard deviation of about 1.4 in the value.", "pKa": {"ωB97M-V": 9.8, "PBE0-D3(BJ)": 7.5, "r²SCAN-D4": 8.0, "CCSD(T)": 10.0}, "agreement": "The 4 methods agree in sign, and span 2.5, or 26% of ωB97M-V's value. They share the structures and the model of the water, whose errors aren't in that spread."}, {"model": "with no outer waters", "equation": "[Au(SO₄)(H₂O)]⁻ ⇌ [Au(SO₄)(OH)]²⁻ + H⁺", "known_error": "Against 184 pKa values of complexes and oxoacids that were measured, or follow from measured constants, ωB97M-V's values with no outer waters were 3.7 powers of ten off on average (61% of their mean size), with a mean error of −1.6. The other methods' average misses were: PBE0-D3(BJ) 3.7, r²SCAN-D4 3.6, LC-ωPBE-D3(BJ) 3.8, CCSD(T) 4.3 (on 98). Between like-charged cases that differ only in the ion or the ligand, the 1583 changes were off by 91% of their measured mean size, and 87% of the 1256 of a power of ten or more had the right sign. Within one oxidation state, the 564 changes were off by 118% of their measured mean size, and 85% of the 363 of a power of ten or more had the right sign. The check of ωB97M-V, whose marks were 2 powers of ten, 50% and 85%, was missed. For the 29 with this case's charges, the mean error was +2.8, with a standard deviation of 2.9. Too few have this ion or this ligand to give an error for those.", "pKa": {"ωB97M-V": 4.1, "PBE0-D3(BJ)": 5.7, "r²SCAN-D4": 4.0, "LC-ωPBE-D3(BJ)": 6.6, "CCSD(T)": 6.0}, "agreement": "The 5 methods agree in sign, and span 2.6, or 63% of ωB97M-V's value. They share the structures and the model of the water, whose errors aren't in that spread.", "in_another_continuum": {"ωB97M-V in C-PCM": 4.1}}], "free_energy's_parts_kJ_per_mol": {"ωB97M-V energy in a vacuum": 1602.9, "ωB97M-V SMD solvation": -412.7, "the protons' cited hydration": -1112.5, "B3LYP-D4 nuclear motion, with spin and symmetry": -54.2, "total with no outer waters": 23.5, "ωB97M-V change to the model with outer waters": 32.5, "total with 12 outer waters": 56.1}, "species": [{"species": "[Au(SO₄)(H₂O)]⁻", "spin": "singlet", "coordination_number": 2, "shape": "linear", "opposite_each_other": ["H₂O and sulfuryl O of SO₄"], "bonds_to_the_centre": [{"donor": "sulfuryl O of SO₄", "B3LYP-D4_lengths_Å": [2.022], "ωB97M-V_bond_orders": [0.4]}, {"donor": "H₂O", "B3LYP-D4_lengths_Å": [2.086], "ωB97M-V_bond_orders": [0.29]}], "ωB97M-V_charges_e": {"Au": 0.55, "SO₄": -1.73, "H₂O": 0.18}, "most_positive_proton": {"on": "O", "ωB97M-V_charge_e": 0.453, "B3LYP-D4_bond_length_Å": 0.974}, "ωB97M-V_levels_eV": {"highest filled": -9.464, "lowest empty": 0.613}, "ωB97M-V_dipole_D": 25.0, "ωB97M-V_SMD_solvation_energy_kJ_per_mol": -433.1, "CCSD_T1_diagnostic": 0.017, "B3LYP-D4_zero_point_energy_kJ_per_mol": 110.4, "symmetry_number": 1, "searched": {"relaxations by the learned potential": 220, "constitutions ranked by DFT": 10, "forms that DFT began to relax": 9}, "B3LYP-D4_harmonic_wavenumbers_cm⁻¹": "50 78 143 146 152 271 412 425 482 561 580 600 643 755 835 1002 1117 1128 1587 3710 3777", "B3LYP-D4_atoms_Å": "Au 0.000 0.000 0.000; O 3.360 0.225 -0.757; S 3.043 0.074 0.672; O 3.958 0.839 1.530; O 1.644 0.727 0.926; O 2.959 -1.342 1.064; O -1.721 -0.713 -0.938; H -2.318 -1.177 -0.322; H -2.252 0.001 -1.333", "its_clusters_with_outer_waters": [{"hydrogen_bonds_given_to_the_outer_waters": 2, "hydrogen_bonds_taken_from_them": 9, "ωB97M-V_charge_on_them_e": -0.18, "B3LYP-D4_bonds_to_the_centre_Å": {"sulfuryl O of SO₄": [2.053], "H₂O": [2.057]}, "ωB97M-V_chemical_potential_less_that_with_no_outer_waters_kJ_per_mol": -31.3}], "the_first_cluster's_B3LYP-D4_atoms_Å": "Au 0.000 0.000 0.000; O 3.138 1.113 -0.570; S 3.027 0.152 0.546; O 4.005 0.430 1.603; O 1.641 0.302 1.195; O 3.150 -1.236 0.048; O -1.620 -0.270 -1.239; H -1.635 0.547 -1.835; H -1.376 -1.040 -1.847; O 1.901 -1.989 -2.450; H 2.159 -1.863 -1.516; H 2.411 -1.280 -2.901; O 6.685 -0.025 0.539; H 5.843 0.178 0.991; H 6.409 -0.584 -0.216; O 4.011 3.100 2.588; H 4.033 3.508 1.691; H 4.107 2.147 2.385; O 1.219 2.836 2.478; H 2.172 3.014 2.657; H 1.235 1.937 2.093; O 5.445 -1.555 -1.548; H 5.713 -2.472 -1.715; H 4.639 -1.617 -0.991; O 3.785 3.854 -0.106; H 2.874 4.213 -0.049; H 3.640 2.912 -0.330; O 1.027 4.357 0.232; H 0.993 3.847 1.085; H 0.476 5.143 0.358; O -0.776 -2.175 -2.827; H 0.209 -2.121 -2.697; H -1.022 -3.075 -2.563; O -1.424 1.910 -2.682; H -1.420 1.745 -3.638; H -0.493 2.176 -2.455; O 1.077 2.673 -1.958; H 0.982 3.310 -1.213; H 1.687 1.999 -1.604; O 1.439 -3.247 1.055; H 0.565 -2.829 1.010; H 2.050 -2.549 0.742; O 3.704 0.072 -3.152; H 3.468 0.541 -2.326; H 4.439 -0.505 -2.861"}, {"species": "[Au(SO₄)(OH)]²⁻", "spin": "singlet", "coordination_number": 2, "shape": "linear", "opposite_each_other": ["OH and sulfuryl O of SO₄"], "bonds_to_the_centre": [{"donor": "sulfuryl O of SO₄", "B3LYP-D4_lengths_Å": [2.055], "ωB97M-V_bond_orders": [0.33]}, {"donor": "OH", "B3LYP-D4_lengths_Å": [2.01], "ωB97M-V_bond_orders": [0.45]}], "ωB97M-V_charges_e": {"Au": 0.47, "SO₄": -1.77, "OH": -0.7}, "most_positive_proton": {"on": "O", "ωB97M-V_charge_e": 0.379, "B3LYP-D4_bond_length_Å": 0.969}, "ωB97M-V_levels_eV": {"highest filled": -9.09, "lowest empty": 0.999}, "ωB97M-V_dipole_D": 12.73, "ωB97M-V_SMD_solvation_energy_kJ_per_mol": -845.8, "CCSD_T1_diagnostic": 0.0162, "B3LYP-D4_zero_point_energy_kJ_per_mol": 75.4, "symmetry_number": 1, "searched": {"relaxations by the learned potential": 220, "constitutions ranked by DFT": 6, "forms that DFT began to relax": 9}, "B3LYP-D4_harmonic_wavenumbers_cm⁻¹": "27 44 75 157 158 261 414 475 524 562 581 635 840 865 998 1101 1110 3783", "B3LYP-D4_atoms_Å": "Au 0.000 0.000 0.000; O -3.192 0.958 1.073; S -2.997 0.895 -0.388; O -1.926 -0.184 -0.690; O -2.519 2.185 -0.919; O -4.211 0.432 -1.082; O 1.889 0.076 0.685; H 2.427 0.469 -0.019", "its_clusters_with_outer_waters": [{"hydrogen_bonds_given_to_the_outer_waters": 0, "hydrogen_bonds_taken_from_them": 8, "ωB97M-V_charge_on_them_e": -0.52, "B3LYP-D4_bonds_to_the_centre_Å": {"sulfuryl O of SO₄": [2.062], "OH": [2.017]}, "ωB97M-V_chemical_potential_less_that_with_no_outer_waters_kJ_per_mol": -5.9}], "the_first_cluster's_B3LYP-D4_atoms_Å": "Au 0.000 0.000 0.000; O -2.765 1.344 1.602; S -2.893 1.197 0.147; O -2.038 0.004 -0.311; O -2.416 2.408 -0.556; O -4.275 0.859 -0.247; O 1.993 -0.019 0.310; H 2.371 -0.747 -0.207; O -2.089 -0.280 -3.203; H -2.065 -0.414 -2.236; H -1.713 0.630 -3.294; O 1.564 2.290 -3.039; H 1.830 1.446 -3.435; H 2.032 2.315 -2.165; O -6.458 3.266 2.664; H -6.867 4.115 2.889; H -5.486 3.396 2.827; O 2.803 2.345 -0.607; H 2.561 1.442 -0.248; H 3.769 2.344 -0.675; O -6.517 -1.655 -3.273; H -7.258 -1.304 -3.788; H -5.897 -0.889 -3.174; O -3.769 3.570 2.965; H -3.392 2.813 2.465; H -3.598 4.363 2.403; O -4.776 0.444 -2.973; H -4.691 0.640 -2.014; H -3.864 0.155 -3.211; O -6.305 2.802 -0.072; H -5.656 2.068 -0.108; H -6.418 2.981 0.891; O 2.575 -0.273 2.930; H 3.501 -0.004 3.021; H 2.381 -0.190 1.958; O -1.204 2.324 -3.079; H -0.223 2.328 -2.982; H -1.566 2.393 -2.170; O -4.258 4.477 -0.927; H -3.572 3.775 -0.884; H -5.076 3.995 -0.657; O -3.421 5.775 1.317; H -4.049 6.478 1.540; H -3.767 5.377 0.475"}], "run_times": ["a search by a learned potential (OrbMol-v2, with a cheap continuum), with single points and forces by B3LYP-D4 in C-PCM water in PySCF, 2 runs (12 to 14 atoms): 85 to 170 s each on 16 vCPUs (AMD EPYC).", "relaxation of the likeliest forms by B3LYP-D4 in C-PCM water, in PySCF, 2 runs (11 to 12 atoms): 471 to 500 s each on 8 vCPUs (AMD EPYC).", "a search by a learned potential (OrbMol-v2, with a cheap continuum), with single points by B3LYP-D4 in C-PCM water in PySCF (3 atoms): 18 s on 8 vCPUs (AMD EPYC).", "relaxation of the likeliest forms by B3LYP-D4 in C-PCM water, in PySCF (3 atoms): 17 s on 4 vCPUs (AMD EPYC).", "vibrations by B3LYP-D4 in C-PCM water, in PySCF, 3 runs (3 to 9 atoms): 5 to 254 s each on 4 vCPUs (AMD EPYC).", "def2-TZVPD single points in PySCF, in four functionals in SMD water, and in ωB97M-V also in C-PCM and a vacuum, 7 runs (3 to 9 atoms): 11 to 265 s each on 4 vCPUs (AMD EPYC, Intel Xeon).", "a search for forms with more bound waters by a learned potential (OrbMol-v2, with a cheap continuum), with single points by B3LYP-D4 in C-PCM water in PySCF, 2 runs (11 to 12 atoms): 23 to 33 s each on 8 vCPUs (AMD EPYC, Intel Xeon).", "a search of outer waters by a learned potential (OrbMol-v2, with a cheap continuum), 2 runs (44 to 45 atoms): 663 to 717 s each on 32 vCPUs (AMD EPYC).", "relaxation with outer waters by B3LYP-D4 in C-PCM water, in PySCF, 2 runs (44 to 45 atoms): 546 to 707 s each on 16 vCPUs (AMD EPYC, Intel Xeon).", "vibrations with outer waters by B3LYP-D4 in C-PCM water, in PySCF, 4 runs (44 to 45 atoms): 987 to 1,305 s each on 32 vCPUs (AMD EPYC).", "def2-TZVPD single points in PySCF, in three functionals in SMD water, 2 runs (44 to 45 atoms): 1,019 to 1,082 s each on 16 vCPUs (AMD EPYC, Intel Xeon)."]}